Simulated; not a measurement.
{"formula": "Ca2Pt4AlSn3", "space_group": "P-4m2", "property": "orbital make-up of the electronic states", "method": {"name": "r²SCAN, with Löwdin's projections of the states", "program": "our DFT code", "known_error": "In our tests on 61 crystals, our DFT code and VASP agreed within 0.05 eV on a centre and 1 point on a share nine times in ten, but another choice of orbitals often changes a share by 10 to 60% of itself, and typically moves a centre by 0.1 eV, or by 0.3 for an early metal's d and 0.7 for a metal's p."}, "notes": ["Our DFT code projects the states on free atoms' orbitals, made orthogonal by Löwdin's method, and our own script averages over energy, so counts and shares are approximate.", "A shell's centre is the mean energy of the middle 80% of its filled states, over all its element's atoms, and its marks are the means around their 10% and 90% points. Its count includes its share of the bonds, so a formally empty shell has one too.", "Energies are from the Fermi level, and states are counted down to −12 eV, or −17 for Al 3p, Sn 5s and Sn 5p. A shell may have gaps between its marks, so its centre is a mean and needn't be a level. Weight in a distant band can pull a mark far out, and the centre too.", "Densities of states are of both spins, and are converged to about 5%, except beside narrow peaks and in dips. Those at the Fermi level are averaged over about 0.1 eV, so beside a steep edge they take in its tail.", "The rest of the states lies in shells that aren't named, such as most elements' outer s, or in no orbital, as between the atoms. Most metals' empty p shells aren't projected on, so their neighbours' counts and shares take in part of that weight.", "The empty d shell of Ca is projected on for the shares, and not for the counts.", "The d shell of Ca is wide enough to take in part of the neighbours' states, so its weight at the Fermi level can be too high.", "These states are calculated without spin–orbit coupling, which would split Pt 5d and Sn 5p."], "structure": {"cell": {"a": 4.406, "c": 11.004}, "sites": [["Ca", "2g", 0, 0.5, 0.2518], ["Pt", "1a", 0, 0, 0], ["Pt", "1b", 0.5, 0.5, 0], ["Pt", "2g", 0, 0.5, 0.6281], ["Al", "1c", 0.5, 0.5, 0.5], ["Sn", "1d", 0, 0, 0.5], ["Sn", "2g", 0, 0.5, 0.8654]], "relaxed_in": "r²SCAN", "starting_structure": "a calculated one from the Alexandria database"}, "values": {"filled_shells": {"Pt 5d": {"electrons_per_atom": 9.1, "centre_eV": -3.6, "lower_mark_eV": -5.2, "upper_mark_eV": -2.0}, "Al 3p": {"electrons_per_atom": 2.3, "centre_eV": -3.45, "lower_mark_eV": -8.2, "upper_mark_eV": -0.4}, "Sn 5s": {"electrons_per_atom": 1.5, "centre_eV": -8.03, "lower_mark_eV": -9.8, "upper_mark_eV": -2.1}, "Sn 5p": {"electrons_per_atom": 3.0, "centre_eV": -3.55, "lower_mark_eV": -6.1, "upper_mark_eV": -0.5}}, "states_at_the_fermi_level_per_eV_per_atom": 0.47, "mean_states_per_eV_per_atom_in_ranges_from_the_fermi_level": {"−1.5 to 0 eV": 0.44, "−0.3 to 0 eV": 0.53, "0 to 0.3 eV": 0.45, "0 to 1.5 eV": 0.37}, "shares_at_the_fermi_level_percent": {"Sn 5p": 30, "Pt 5d": 30, "Ca 3d": 17, "Al 3p": 10, "Sn 5s": 3, "the rest": 11}, "states_at_the_fermi_level_per_eV_per_atom_of_its_element": {"Ca 3d": 0.39, "Pt 5d": 0.35, "Al 3p": 0.45, "Sn 5s": 0.041, "Sn 5p": 0.47}}, "ground_state": {"method": "r²SCAN", "program": "our DFT code", "energy_above_hull_meV_per_atom": 93, "magnetic_order": "none"}, "notes_on_the_results": {"notes": ["Within 1.5 eV of the Fermi level the density of states, per eV and atom and averaged over about 0.1 eV, is highest (0.61) at −0.35 eV. Within 1.5 eV of the Fermi level it is lowest (0.26) at +1.40 eV."]}, "run_times": {"this_property": ["Our DFT code, r²SCAN single point with density of states, 2 runs (10 atoms, 256 k-points, 1,350-point k-mesh for the density of states): 22 to 44 s each on 16 vCPUs.", "Of these, the runs added for the analysis of the shells (methods run: r²SCAN) used 12 vCPU-minutes.", "Of these, the runs added for the analysis of the Fermi level (methods run: r²SCAN) used 5.9 vCPU-minutes.", "A calculation may also rest on runs that weren't added for it."]}}